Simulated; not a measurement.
{"series": "Interstitials at the 30° Shockley partial (Te core) in ZnTe", "what_changes": "the defect", "about": "These values are gathered from the members' own records, and the series may have further members that aren't given here. A pair of members is compared in the methods that have both. The methods disagree on it if two put it in opposite orders, each by more than any stated margin, and it's otherwise too close to tell if one is within that margin. Signs are counted likewise. A percentage is null where the mean size is within the margin. Agreement between methods doesn't show that they're right.", "quantities": [{"quantity": "the binding energy at the best place found, with the Fermi level at mid-gap unless a note says otherwise, in eV (positive for attraction)", "methods_and_checks": ["Plane-wave PAW DFT, on periodic arrays of dislocations 1 to 4 nm apart. r²SCAN relaxed the structures, and the other methods are single points. This kind of calculation missed its small check against measurements. In Si, r²SCAN binds neutral O 44% and neutral B 90% more strongly than measured, and neutral Au 53% more weakly, though measurements average over sites. A weaker check of sites, mostly against images of nitride alloys, passed with 9 of 10: in eight cases in GaN, AlN and diamond (four from one experiment) r²SCAN puts the solute on the observed side of the core, as its size alone would, and in GaN it picks the dislocation that gathers more Al, but not the one that gathers more Mg. Binding energies in other hosts, and the charge levels, are unchecked."], "members": [{"member": "H", "note": "Its charge is +1 at the core and +1 in the perfect crystal. Its record lists doubts.", "r²SCAN": 1.39, "HSE06": 1.46, "dielectric-dependent r²SCAN hybrid": 1.46}, {"member": "Li", "note": "Its charge is +1 at the core and +1 in the perfect crystal. Its record lists doubts."}, {"member": "Na", "note": "Its charge is +1 at the core and +1 in the perfect crystal. Its record lists doubts.", "r²SCAN": 0.92, "HSE06": 0.96, "dielectric-dependent r²SCAN hybrid": 0.97}, {"member": "Cl", "note": "Its charge is +1 at the core and −1 in the perfect crystal. Its record lists doubts.", "r²SCAN": 1.62, "HSE06": 1.79, "dielectric-dependent r²SCAN hybrid": 1.63}, {"member": "Cu", "note": "Its charge is +1 at the core and +1 in the perfect crystal. Its record lists doubts.", "r²SCAN": 1.25, "HSE06": 1.31, "dielectric-dependent r²SCAN hybrid": 1.31}, {"member": "Ag", "note": "Its charge is +1 at the core and +1 in the perfect crystal. Its record lists doubts.", "r²SCAN": 1.21, "HSE06": 1.28, "dielectric-dependent r²SCAN hybrid": 1.28}]}]}